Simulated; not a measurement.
{"material": "amorphous Al₄₀Y₂₁Si₂₀Hf₁₉ oxynitride with 14% N", "family": "amorphous high-κ oxides", "design": {"base": "Al", "second": "Si", "second_percent": 20, "third": "Y", "third_percent": 21, "fourth": "Hf", "fourth_percent": 19, "nitrogen": 14}, "nominal_atomic_percent": {"Al": 15.48, "Hf": 7.35, "N": 8.58, "O": 52.72, "Si": 7.74, "Y": 8.13}, "method": "The learned potential PET-MAD-S 1.6 cooled 6 melts of about 100 atoms (starting temperature 3200 to 4200 K) at 71 to 93 K/ps, with its pressure corrected to DFT's, to 45% of their starting temperature, and then to 300 K in a few ps. r²SCAN+rVV10 then relaxed each glass's atoms and volume at 0 K. Springs kept the hot anions from pairing. So fast a quench leaves more disorder than a real glass has, and the composition may really crystallise or unmix. VASP then calculated the cells in r²SCAN+rVV10 at one k-point, without spin. A cell counts as relaxed if no force is over 0.15 eV/Å. A learned potential proposes how the ions follow a strain or a field, and directions in which it slides are pinned. That can leave one cell's modulus a fifth too high. The moduli are Voigt's averages, an upper bound. Neighbours are counted within 1.32 times the cation's usual distance to its three nearest anions, and their means are over the cations. The mean bond length averages each kind of bond's median. The formation energy is from the elements' crystals and molecules, whose runs had their own cutoff and k-meshes, with no correction. The electrons' responses are plain r²SCAN's. The spectrum is of independent electrons on a finer mesh, with the empty bands raised by HSE06's shift. Tauc's line is fitted where α is 30,000 to 200,000 per cm, and no gap is given where it ends well below the cells' lowest transitions. The index is at 633 nm, from ε∞ in a finite field, with that spectrum's dispersion.", "check_against_measurements": {"summary": "Against measurements on dense films and bulk glasses of oxides and oxynitrides, this method's mean error, and its root-mean-square error in a change, were: density 1% low and 5% (45 cases); Young's modulus 18% low and 21% (29 cases); index 1% high and 3% (34 cases); dielectric constant κ 3% low and 37% (76 cases); Tauc gap 13% low and 23% (31 cases, and 1 with no value). Over amorphous materials of all sorts, they were 1% high and 2% for 50 bond lengths, and 1% high and 13% for 53 coordination numbers. No formation energy or thermal conductivity was compared.", "properties": {"density": {"bar": "met", "least_change_taken_as_resolved": "12%"}, "Young's modulus": {"bar": "missed, with an error in a change of 21% (23% among films), against a bar of 11% and 64% for predicting no change", "least_change_taken_as_resolved": "26%"}, "refractive index": {"bar": "missed, with an error in a change of 4.1% among films, against a bar of 3.5% and 19% for predicting no change", "least_change_taken_as_resolved": "7%"}, "dielectric constant κ": {"bar": "missed, with an error in a change of 37% (45% among films), against a bar of 15% and 90% for predicting no change", "least_change_taken_as_resolved": "57%"}, "Tauc gap": {"bar": "missed, with an error in a change of 23%, against a bar of 9% and 39% for predicting no change", "least_change_taken_as_resolved": "26%"}, "mean bond length": {"bar": "missed, with an error in a change of 2.7% among films, against a bar of 2% and 22% for predicting no change", "least_change_taken_as_resolved": "4%"}, "mean coordination number": {"bar": "missed, with an error in a change of 13% (15% among films), against a bar of 10% and 69% for predicting no change", "least_change_taken_as_resolved": "17%"}}}, "density_g_per_cm3": {"mean": 4.904, "standard_error": 0.083, "cells": 6}, "youngs_modulus_gpa": {"mean": 130.568, "standard_error": 7.305, "cells": 6}, "refractive_index": {"mean": 1.879, "standard_error": 0.016, "cells": 4}, "static_dielectric_constant": {"mean": 12.613, "standard_error": 0.581, "cells": 4}, "tauc_gap_ev": {"mean": 4.771, "standard_error": 0.189, "cells": 4}, "mean_coordination": {"mean": 5.082, "standard_error": 0.046, "cells": 6}, "mean_bond_length_angstrom": {"mean": 1.993, "standard_error": 0.003, "cells": 6}, "formation_energy_ev_per_atom": {"mean": -3.102, "standard_error": 0.01, "cells": 6}, "reuss_lower_bound_on_youngs_modulus_gpa": 121.238, "neighbours": {"Al": {"N": {"number": 0.731, "median_distance_angstrom": 1.877}, "O": {"number": 3.667, "median_distance_angstrom": 1.799}}, "Hf": {"N": {"number": 1.0, "median_distance_angstrom": 2.161}, "O": {"number": 5.091, "median_distance_angstrom": 2.098}}, "N": {"Al": {"number": 1.308, "median_distance_angstrom": 1.877}, "Hf": {"number": 0.846, "median_distance_angstrom": 2.161}, "Si": {"number": 0.904, "median_distance_angstrom": 1.706}, "Y": {"number": 0.692, "median_distance_angstrom": 2.423}}, "O": {"Al": {"number": 1.076, "median_distance_angstrom": 1.799}, "Hf": {"number": 0.707, "median_distance_angstrom": 2.098}, "Si": {"number": 0.445, "median_distance_angstrom": 1.64}, "Y": {"number": 0.893, "median_distance_angstrom": 2.313}}, "Si": {"N": {"number": 1.0, "median_distance_angstrom": 1.706}, "O": {"number": 3.0, "median_distance_angstrom": 1.64}}, "Y": {"N": {"number": 0.735, "median_distance_angstrom": 2.423}, "O": {"number": 5.776, "median_distance_angstrom": 2.313}}}, "spectrum": {"note": "Near and below the gap it includes the defect states that so fast a quench leaves.", "photon_energy_ev": [3.8, 4.3, 4.8, 5.3, 5.8, 6.3, 6.8, 7.3, 7.8], "epsilon_2": [0.0, 0.002, 0.013, 0.158, 0.396, 0.881, 1.392, 2.116, 2.79]}, "notes_on_the_results": {"remarks": ["HSE06's highest filled and lowest empty levels at Γ, which may be a defect's, lie 4.78, 4.96, 4.26, 4.54 eV apart in the cells. It puts the six levels on each side of the gap 1.00 eV further apart, on average, than r²SCAN does.", "Tauc's line is fitted to the cells' mean r²SCAN spectrum of independent electrons, raised by that much, where α is 30,000 to 200,000 cm⁻¹. α first reaches 10,000 cm⁻¹ at 5.20 eV and 100,000 cm⁻¹ at 6.15 eV.", "The cells' own indices are 1.918, 1.884, 1.870, 1.841, and those cells' mean density is 4.923 g/cm³."]}, "run_times": ["melt and quench on the learned potential PET-MAD-S 1.6 (with VASP's single points, to correct its pressure), 6 runs (98 to 103 atoms): 3,002 to 8,423 s each on 4 vCPUs (AMD EPYC, Intel Xeon).", "r²SCAN+rVV10 relaxation in VASP, 6 runs (98 to 103 atoms): 328 to 904 s each on 16 vCPUs (AMD EPYC).", "r²SCAN response to a field in VASP, 4 runs (98 to 101 atoms): 1,043 to 3,684 s each on 16 vCPUs (AMD EPYC).", "r²SCAN+rVV10 force constants in VASP, 4 runs (98 to 101 atoms): 545 to 845 s each on 16 vCPUs (AMD EPYC, Intel Xeon).", "r²SCAN+rVV10 elastic constants in VASP, 6 runs (98 to 103 atoms): 620 to 1,821 s each on 16 vCPUs (AMD EPYC, Intel Xeon).", "HSE06 levels in VASP, 4 runs (98 to 101 atoms): 128 to 266 s each on 16 vCPUs (AMD EPYC, Intel Xeon).", "r²SCAN optical spectrum in VASP, 4 runs (98 to 101 atoms): 509 to 633 s each on 16 vCPUs (AMD EPYC)."]}